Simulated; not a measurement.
{"subject": "Diffusion of Zr along the Σ9 (221)[1-10] symmetric tilt boundary of Cu (fcc)", "series": ["Solutes and the host's own atoms diffusing along the Σ9 (221)[1-10] symmetric tilt boundary of Cu (fcc), in which the moving element changes", "Diffusion of Zr along grain boundaries of Cu (fcc), in which the boundary changes", "Diffusion of Zr along the Σ9 (221)[1-10] symmetric tilt boundary of metals, in which the host changes"], "method": "Plane-wave PAW r²SCAN, at a cutoff of 450 eV, with no spin–orbit coupling, zero-point energy, tunnelling or entropy. The periodic cell has 160 sites and one defect, 9.1 Å from its images. Its size is fixed, as are the atoms at its second boundary, 12.2 Å away. The perfect crystal's cell has 108 sites, and meshes that are about as dense. A learned potential proposed the defect's forms and the hops between them, some of several atoms at once, within about 4.5 Å of the boundary. An optimiser of ours then relaxed on r²SCAN's forces the forms that might be lowest, and the forms and saddles of the lowest routes, aiming at 0.03 eV/Å, on 5 k-points and with a Gaussian smearing of 0.25 eV. Those runs had no spin. It passed by those of the host's hops that the potential, corrected by the case's DFT results, put about 0.3 eV or more under their route's top. For some lesser hop it found only a path that stays under the route's top, and no saddle. Hops in which atoms pass from site to site in a ring round the cell were left out. Each relaxed hop was traced from end to end, in steps that move no atom by more than about 1 Å, so a short one may have no points but its ends and its top. No frequencies were calculated. Each energy is a single point on 31 k-points, with a search for lower electronic states, extrapolated from a smearing of 0.15 eV. There the program solves a few k-points and interpolates to the rest, and the search's trials take a coarser mesh. The other methods are such single points on r²SCAN's deciding structures, on 31 k-points, scaled to their own volume of Cu: PBEsol (360 eV, lengths × 0.9964) and RPBE (360 eV, lengths × 1.0269). Lengths, charges and moments are r²SCAN's. A route is a chain of hops that carries Zr on without end, at least partly along the named direction, and its migration barrier is its highest point over that defect's lowest form. A guest and its vacancy or extra atom travel together, within about half the cell's width, so routes on which they part are left out. Each activation energy counts from the lowest state in its own cell, so where the boundary binds the mover it can have a higher one than the crystal and still carry more. An activation energy adds the cost of forming that defect from the lowest state of Zr in the same cell, with the host's atoms taken from or given to the perfect crystal.", "known_errors": "In random cases without a gap, a second search, twice as hard and on another potential, changed the easiest direction's value by 0.03 eV on average (2% of the mean value), and by over 0.1 eV in 4 of 32, and the other direction's by 0.02 eV on average (1% of the mean value), and by over 0.1 eV in 3 of 32. In tests, mostly of metals' grain boundaries, a new search in a cell of about twice the area changed the easiest direction's value by 0.15 eV on average (8% of the mean value), and by over 0.1 eV in 7 of 12, and the other direction's by 0.13 eV on average (6% of the mean value), and by over 0.1 eV in 3 of 11. One ordered boundary or interface at 0 K isn't a real one, which is more disordered and has many routes.", "lab_check": "This sort missed its lab check, of activation energies in metals. Differences between guests in one metal were off by 0.41 eV, or 148% of their measured size. Differences between metals' self-diffusion were off by 0.50 eV, or 54% of their measured size. Most guests' measurements are of the triple product, which includes segregation, and were compared with the route's top over the guest in the perfect crystal. The median of three of our higher-energy boundaries stood for a polycrystal. Each was taken in its easiest direction, though a real polycrystal needs the harder ones too.", "clean_boundary": {"method": "r²SCAN", "crystal": "fcc", "sigma": 9, "disorientation_deg": 38.94, "energy_J_m2": 0.876, "excess_volume_A": 0.25, "work_of_separation_J_m2": 2.66, "roomiest_hole_radius_A": 1.96, "roomiest_hole_radius_in_the_bulk_A": 1.79, "repeat_in_coincidence_cells": 1, "found_by": "A search of 1,177 trials on interatomic potentials, ranked by the learned PET-MAD, varied the grains' slide, the boundary's number of atoms and its repeat, at the crystal's composition. r²SCAN relaxed the lowest candidates, and this is the lowest of those that ended soundly, or the simplest that ties with it."}, "doubts": ["Some of these results are doubtful; see the notes after them."], "in_the_perfect_crystal": [{"defect": "Zr on a site", "searched": {"PET-MAD": {"starts": 5, "forms": 1}, "r²SCAN": {"forms": 1}}, "forms": [{"form": "A", "Zr": {"neighbours_A": {"Cu": [2.63, 2.63, 2.63, 2.63, 2.63, 2.63, 2.63, 2.63, 2.63, 2.63, 2.64, 2.64]}, "next_atom_beyond_those_A": 3.56, "Voronoi_volume_A3": 12.9, "from_the_nearest_Cu_site_A": 0.0, "Bader_charge_e": 1.51}, "over_the_lowest_form_eV": {"r²SCAN": 0.0}}], "lowest_form_over_the_lowest_state_of_Zr_here_eV": {"r²SCAN": 0.0, "PBEsol": 0.0, "RPBE": 0.0}}, {"defect": "Zr in place of Cu, with one Cu vacancy", "searched": {"PET-MAD": {"starts": 20, "forms": 6, "paths": 9}, "r²SCAN": {"forms": 2, "paths": 2}}, "forms": [{"form": "A", "Zr": {"neighbours_A": {"Cu": [2.57, 2.57, 2.57, 2.57, 2.64, 2.64, 2.74, 2.74, 2.74, 2.74, 2.83]}, "next_atom_beyond_those_A": 3.25, "Voronoi_volume_A3": 14.6, "from_the_nearest_Cu_site_A": 0.35, "Bader_charge_e": 1.55}, "emptiest_Cu_site_before_it_was_emptied": {"neighbours_A": {"Cu": [2.53, 2.53, 2.53, 2.53, 2.53, 2.53, 2.53, 2.53, 2.53, 2.53, 2.53, 2.53]}, "next_atom_beyond_those_A": 3.58, "Voronoi_volume_A3": 11.4}, "nearest_atom_to_that_site_now_A": 2.18, "Zr_to_that_A": 2.18, "over_the_lowest_form_eV": {"r²SCAN": 0.0}}, {"form": "B", "Zr": {"neighbours_A": {"Cu": [2.62, 2.63, 2.63, 2.63, 2.63, 2.63, 2.63, 2.64, 2.64, 2.64, 2.65, 2.65]}, "next_atom_beyond_those_A": 3.54, "Voronoi_volume_A3": 12.9, "from_the_nearest_Cu_site_A": 0.03, "Bader_charge_e": 1.51}, "emptiest_Cu_site_before_it_was_emptied": {"neighbours_A": {"Cu": [2.53, 2.53, 2.53, 2.53, 2.53, 2.53, 2.53, 2.53, 2.53, 2.53, 2.53, 2.53]}, "next_atom_beyond_those_A": 3.58, "Voronoi_volume_A3": 11.4}, "nearest_atom_to_that_site_now_A": 2.42, "Zr_to_that_A": 4.36, "over_the_lowest_form_eV": {"r²SCAN": 0.24}}], "lowest_form_over_the_lowest_state_of_Zr_here_eV": {"r²SCAN": 0.86, "PBEsol": 0.96, "RPBE": 0.81}, "main_hops": [{"hop": 1, "between_forms": ["A", "A"], "atoms_that_move_A": [["Zr", 1.84]], "Zr_at_the_top": {"neighbours_A": {"Cu": [2.49, 2.49, 2.5, 2.5, 2.8, 2.81, 2.81, 2.81]}, "next_atom_beyond_those_A": 3.27, "Voronoi_volume_A3": 15.7, "Bader_charge_e": 1.59}, "top_over_its_two_ends_eV": {"r²SCAN": [0.28, 0.28]}, "top_over_the_lowest_form_eV": {"r²SCAN": 0.28}}, {"hop": 2, "between_forms": ["A", "B"], "atoms_that_move_A": [["Cu", 2.4]], "Cu_at_the_top": {"neighbours_A": {"Cu": [2.33, 2.34, 2.35, 2.35]}, "next_atom_beyond_those_A": 2.7, "Voronoi_volume_A3": 14.4, "Bader_charge_e": -0.0}, "top_over_its_two_ends_eV": {"r²SCAN": [0.7, 0.45]}, "top_over_the_lowest_form_eV": {"r²SCAN": 0.7}}], "lowest_route_in_any_direction": {"hops_in_a_repeat": 7, "repeat_A": 2.53, "highest_hop": 2, "migration_barrier_eV": {"r²SCAN": 0.7, "PBEsol": 0.71, "RPBE": 0.58}}}, {"defect": "Zr as an interstitial, or on a site beside an interstitial Cu atom", "not_calculated": "The learned potential put this defect's forms, and any routes that it found, over 1 eV above another's."}], "at_the_boundary": [{"defect": "Zr on a site", "searched": {"PET-MAD": {"starts": 23, "forms": 7}, "r²SCAN": {"forms": 1}}, "forms": [{"form": "A", "Zr": {"height_A": 0.56, "neighbours_A": {"Cu": [2.5, 2.61, 2.62, 2.66, 2.67, 2.72, 2.77, 2.78, 2.85, 2.85, 2.94, 3.05, 3.05]}, "next_atom_beyond_those_A": 3.26, "Voronoi_volume_A3": 14.5, "from_the_nearest_Cu_site_A": 0.49, "Bader_charge_e": 1.61}, "over_the_lowest_form_eV": {"r²SCAN": 0.0}}]}, {"defect": "Zr in place of Cu, with one Cu vacancy", "searched": {"PET-MAD": {"starts": 178, "forms": 111, "paths": 87}, "r²SCAN": {"forms": 8, "paths": 7, "further_tops_looked_at": 5}}, "forms": [{"form": "A", "Zr": {"height_A": 0.19, "neighbours_A": {"Cu": [2.68, 2.68, 2.75, 2.75, 2.76, 2.76, 2.76, 2.76, 2.81, 2.89, 2.9, 3.11, 3.29, 3.29]}, "next_atom_beyond_those_A": 3.55, "Voronoi_volume_A3": 16.0, "from_the_nearest_Cu_site_A": 0.95, "Bader_charge_e": 1.64}, "emptiest_Cu_site_before_it_was_emptied": {"height_A": 0.54, "neighbours_A": {"Cu": [2.36, 2.45, 2.46, 2.46, 2.47, 2.47, 2.49, 2.49, 2.53, 2.53]}, "next_atom_beyond_those_A": 3.46, "Voronoi_volume_A3": 11.7}, "nearest_atom_to_that_site_now_A": 1.51, "Zr_to_that_A": 1.51, "over_the_lowest_form_eV": {"r²SCAN": 0.0}}, {"form": "B", "Zr": {"height_A": 0.68, "neighbours_A": {"Cu": [2.5, 2.56, 2.65, 2.71, 2.72, 2.82, 2.86, 2.89, 2.92, 2.97, 2.97, 3.0]}, "next_atom_beyond_those_A": 3.32, "Voronoi_volume_A3": 16.0, "from_the_nearest_Cu_site_A": 0.59, "Bader_charge_e": 1.62}, "emptiest_Cu_site_before_it_was_emptied": {"height_A": 1.05, "neighbours_A": {"Cu": [2.36, 2.46, 2.46, 2.5, 2.53, 2.53, 2.53, 2.53, 2.56, 2.56]}, "next_atom_beyond_those_A": 3.07, "Voronoi_volume_A3": 12.4}, "nearest_atom_to_that_site_now_A": 2.11, "Zr_to_that_A": 2.11, "over_the_lowest_form_eV": {"r²SCAN": 0.77}}, {"form": "C", "Zr": {"height_A": 0.47, "neighbours_A": {"Cu": [2.57, 2.57, 2.58, 2.59, 2.6, 2.66, 2.7, 2.77, 2.84, 2.86, 2.96]}, "next_atom_beyond_those_A": 3.28, "Voronoi_volume_A3": 14.6, "from_the_nearest_Cu_site_A": 0.2, "Bader_charge_e": 1.55}, "emptiest_Cu_site_before_it_was_emptied": {"height_A": 1.05, "neighbours_A": {"Cu": [2.36, 2.46, 2.46, 2.5, 2.53, 2.53, 2.53, 2.53, 2.56, 2.56]}, "next_atom_beyond_those_A": 3.07, "Voronoi_volume_A3": 12.4}, "nearest_atom_to_that_site_now_A": 1.56, "Zr_to_that_A": 4.17, "host_atoms_well_off_their_sites": 2, "over_the_lowest_form_eV": {"r²SCAN": 1.45}}], "lowest_form_over_the_lowest_state_of_Zr_here_eV": {"r²SCAN": 0.0, "PBEsol": 0.0, "RPBE": 0.0}, "main_hops": [{"hop": 1, "between_forms": ["one that isn't listed", "one that isn't listed"], "atoms_that_move_A": [["Cu", 2.22], ["Cu", 1.9], ["Cu", 1.38]], "Cu_at_the_top": {"height_A": 1.02, "neighbours_A": {"Cu": [2.34, 2.38, 2.4, 2.45, 2.49, 2.51, 2.57, 2.59, 2.81, 2.83, 2.9]}, "next_atom_beyond_those_A": 3.34, "Voronoi_volume_A3": 12.3, "Bader_charge_e": 0.01}, "top_over_the_lowest_form_eV": {"r²SCAN": 0.86}}, {"hop": 2, "between_forms": ["B", "B"], "atoms_that_move_A": [["Zr", 1.62]], "Zr_at_the_top": {"height_A": 0.66, "neighbours_A": {"Cu": [2.53, 2.59, 2.63, 2.64, 2.69, 2.91, 2.94, 2.95, 3.01, 3.02, 3.07, 3.07]}, "next_atom_beyond_those_A": 3.47, "Voronoi_volume_A3": 16.6, "Bader_charge_e": 1.62}, "top_over_its_two_ends_eV": {"r²SCAN": [0.15, 0.15]}, "top_over_the_lowest_form_eV": {"r²SCAN": 0.92}}, {"hop": 3, "between_forms": ["A", "C"], "atoms_that_move_A": [["Cu", 2.49], ["Zr", 1.61], ["Cu", 1.51], ["Cu", 1.48]], "Zr_at_the_top": {"height_A": 0.44, "neighbours_A": {"Cu": [2.46, 2.51, 2.55, 2.62, 2.7, 2.75, 2.76, 2.91, 2.92, 2.94, 2.99, 3.0, 3.08]}, "next_atom_beyond_those_A": 3.27, "Voronoi_volume_A3": 14.6, "Bader_charge_e": 1.55}, "top_over_its_two_ends_eV": {"r²SCAN": [1.89, 0.44]}, "top_over_the_lowest_form_eV": {"r²SCAN": 1.89}}], "lowest_route_along_[1-10]": {"hops_in_a_repeat": 7, "repeat_A": {"[1-10]": 2.53, "[11-4]": 0.0}, "highest_hop": 2, "migration_barrier_eV": {"r²SCAN": 0.92, "PBEsol": 0.99, "RPBE": 0.83}}, "lowest_route_along_[11-4]": {"highest_hop": 3, "migration_barrier_eV": {"r²SCAN": 1.89, "PBEsol": 1.88, "RPBE": 1.57}}}, {"defect": "Zr as an interstitial, or on a site beside an interstitial Cu atom", "searched": {"PET-MAD": {"starts": 155, "forms": 66, "paths": 941}, "r²SCAN": {"forms": 15, "paths": 8, "further_tops_looked_at": 38}}, "forms": [{"form": "A", "Zr": {"height_A": 0.46, "neighbours_A": {"Cu": [2.54, 2.6, 2.64, 2.68, 2.68, 2.69, 2.69, 2.79, 2.94, 2.98, 3.0, 3.02, 3.07, 3.13]}, "next_atom_beyond_those_A": 3.24, "Voronoi_volume_A3": 14.7, "from_the_nearest_Cu_site_A": 0.59, "Bader_charge_e": 1.62}, "Cu_atom_farthest_off_a_site": {"height_A": 0.4, "neighbours_A": {"Cu": [2.27, 2.27, 2.29, 2.3, 2.33, 2.34, 2.44, 2.48, 2.53, 2.8]}, "next_atom_beyond_those_A": 3.3, "Voronoi_volume_A3": 10.4, "from_the_nearest_Cu_site_A": 1.7}, "Zr_to_that_A": 4.11, "host_atoms_well_off_their_sites": 1, "over_the_lowest_form_eV": {"r²SCAN": 0.0}}, {"form": "B", "Zr": {"height_A": 0.27, "neighbours_A": {"Cu": [2.69, 2.7, 2.71, 2.73, 2.73, 2.73, 2.75, 2.76, 2.85, 2.87, 2.9, 2.97, 3.16, 3.21, 3.29, 3.36, 3.49]}, "next_atom_beyond_those_A": 3.94, "Voronoi_volume_A3": 15.3, "from_the_nearest_Cu_site_A": 0.81, "Bader_charge_e": 1.64}, "Cu_atom_farthest_off_a_site": {"height_A": 0.46, "neighbours_A": {"Cu": [2.25, 2.27, 2.3, 2.31, 2.34, 2.36, 2.38, 2.42, 2.49]}, "next_atom_beyond_those_A": 3.06, "Voronoi_volume_A3": 10.3, "from_the_nearest_Cu_site_A": 1.89}, "Zr_to_that_A": 4.05, "host_atoms_well_off_their_sites": 2, "over_the_lowest_form_eV": {"r²SCAN": 0.02}}, {"form": "C", "Zr": {"height_A": 0.29, "neighbours_A": {"Cu": [2.71, 2.72, 2.73, 2.73, 2.75, 2.76, 2.79, 2.8, 2.82, 2.85, 2.87, 2.9]}, "next_atom_beyond_those_A": 3.22, "Voronoi_volume_A3": 15.5, "from_the_nearest_Cu_site_A": 0.83, "Bader_charge_e": 1.65}, "Cu_atom_farthest_off_a_site": {"height_A": 0.49, "neighbours_A": {"Cu": [2.21, 2.23, 2.29, 2.36, 2.38, 2.42, 2.46, 2.51, 2.71]}, "next_atom_beyond_those_A": 3.0, "Voronoi_volume_A3": 10.8, "from_the_nearest_Cu_site_A": 1.74}, "Zr_to_that_A": 3.45, "host_atoms_well_off_their_sites": 2, "over_the_lowest_form_eV": {"r²SCAN": 0.08}}, {"form": "D", "Zr": {"height_A": 0.13, "neighbours_A": {"Cu": [2.7, 2.72, 2.72, 2.75, 2.75, 2.76, 2.82, 2.83, 2.83, 2.84, 2.9, 2.98, 3.1, 3.29]}, "next_atom_beyond_those_A": 3.47, "Voronoi_volume_A3": 15.7, "from_the_nearest_Cu_site_A": 1.03, "Bader_charge_e": 1.66}, "Cu_atom_farthest_off_a_site": {"height_A": 0.49, "neighbours_A": {"Cu": [2.22, 2.23, 2.29, 2.36, 2.38, 2.4, 2.43, 2.54, 2.73]}, "next_atom_beyond_those_A": 3.0, "Voronoi_volume_A3": 10.8, "from_the_nearest_Cu_site_A": 1.78}, "Zr_to_that_A": 3.49, "host_atoms_well_off_their_sites": 5, "over_the_lowest_form_eV": {"r²SCAN": 0.35}}, {"form": "E", "Zr": {"height_A": 0.48, "neighbours_A": {"Cu": [2.62, 2.62, 2.62, 2.67, 2.68, 2.68, 2.68, 2.7, 2.7, 2.72, 2.81]}, "next_atom_beyond_those_A": 3.36, "Voronoi_volume_A3": 14.6, "from_the_nearest_Cu_site_A": 0.21, "Bader_charge_e": 1.57}, "Cu_atom_farthest_off_a_site": {"height_A": 0.32, "neighbours_A": {"Cu": [2.3, 2.31, 2.31, 2.36, 2.38, 2.39, 2.45, 2.51], "Zr": [2.81]}, "next_atom_beyond_those_A": 3.17, "Voronoi_volume_A3": 11.4, "from_the_nearest_Cu_site_A": 1.82}, "Zr_to_that_A": 2.81, "host_atoms_well_off_their_sites": 1, "over_the_lowest_form_eV": {"r²SCAN": 0.45}}, {"form": "F", "Zr": {"height_A": 0.47, "neighbours_A": {"Cu": [2.55, 2.64, 2.65, 2.66, 2.68, 2.73, 2.78, 2.85, 2.9, 2.97, 3.06, 3.07, 3.21]}, "next_atom_beyond_those_A": 3.28, "Voronoi_volume_A3": 15.2, "from_the_nearest_Cu_site_A": 1.19, "Bader_charge_e": 1.61}, "Cu_atom_farthest_off_a_site": {"height_A": 0.28, "neighbours_A": {"Cu": [2.3, 2.31, 2.32, 2.33, 2.34, 2.34, 2.58, 2.66, 2.66, 2.66]}, "next_atom_beyond_those_A": 3.23, "Voronoi_volume_A3": 11.1, "from_the_nearest_Cu_site_A": 1.51}, "Zr_to_that_A": 4.06, "host_atoms_well_off_their_sites": 3, "over_the_lowest_form_eV": {"r²SCAN": 0.64}}, {"form": "G", "Zr": {"height_A": 0.5, "neighbours_A": {"Cu": [2.4, 2.5, 2.52, 2.67, 2.67, 2.69, 2.78, 2.81, 2.82, 2.92]}, "next_atom_beyond_those_A": 3.08, "Voronoi_volume_A3": 14.2, "from_the_nearest_Cu_site_A": 0.72, "Bader_charge_e": 1.57}, "Cu_atom_farthest_off_a_site": {"height_A": 1.32, "neighbours_A": {"Cu": [2.36, 2.38, 2.39, 2.45, 2.48, 2.48, 2.58, 2.59, 2.71, 2.86, 2.87]}, "next_atom_beyond_those_A": 3.36, "Voronoi_volume_A3": 12.2, "from_the_nearest_Cu_site_A": 1.42}, "Zr_to_that_A": 4.34, "host_atoms_well_off_their_sites": 4, "over_the_lowest_form_eV": {"r²SCAN": 0.93}}], "main_hops": [{"hop": 1, "between_forms": ["F", "E"], "atoms_that_move_A": [["Cu", 2.23], ["Cu", 1.65], ["Cu", 1.64], ["Cu", 1.54], ["Zr", 1.43]], "Zr_at_the_top": {"height_A": 0.43, "neighbours_A": {"Cu": [2.53, 2.58, 2.64, 2.67, 2.72, 2.75, 2.75, 2.77, 2.77, 2.79, 2.92]}, "next_atom_beyond_those_A": 3.28, "Voronoi_volume_A3": 14.9, "Bader_charge_e": 1.59}, "top": "A saddle that converged only to 0.15 eV/Å.", "top_over_its_two_ends_eV": {"r²SCAN": [0.22, 0.41]}, "top_over_the_lowest_form_eV": {"r²SCAN": 0.86}}, {"hop": 2, "between_forms": ["G", "D"], "atoms_that_move_A": [["Cu", 2.31], ["Cu", 1.72], ["Zr", 0.86]], "Zr_at_the_top": {"height_A": 0.38, "neighbours_A": {"Cu": [2.47, 2.53, 2.58, 2.62, 2.68, 2.74, 2.83, 2.86, 2.86, 2.87, 2.87, 2.95, 2.95]}, "next_atom_beyond_those_A": 3.13, "Voronoi_volume_A3": 14.2, "Bader_charge_e": 1.58}, "top_over_its_two_ends_eV": {"r²SCAN": [0.21, 0.79]}, "top_over_the_lowest_form_eV": {"r²SCAN": 1.15}}, {"hop": 3, "between_forms": ["F", "F"], "atoms_that_move_A": [["Cu", 1.66], ["Cu", 1.66], ["Cu", 1.27], ["Cu", 1.21], ["Cu", 1.21], ["Zr", 0.95]], "Zr_at_the_top": {"height_A": 0.47, "neighbours_A": {"Cu": [2.65, 2.66, 2.67, 2.75, 2.76, 2.81, 2.81, 2.82, 2.82, 2.83, 2.87, 3.1]}, "next_atom_beyond_those_A": 3.46, "Voronoi_volume_A3": 15.5, "Bader_charge_e": 1.61}, "top": "A saddle that converged only to 0.04 eV/Å.", "top_over_its_two_ends_eV": {"r²SCAN": [0.52, 0.52]}, "top_over_the_lowest_form_eV": {"r²SCAN": 1.16}}, {"hop": 4, "between_forms": ["G", "E"], "atoms_that_move_A": [["Cu", 2.31], ["Cu", 1.79], ["Cu", 1.32], ["Cu", 1.26], ["Zr", 0.82]], "Zr_at_the_top": {"height_A": 0.51, "neighbours_A": {"Cu": [2.49, 2.56, 2.57, 2.66, 2.67, 2.68, 2.71, 2.71, 2.72, 2.76]}, "next_atom_beyond_those_A": 3.23, "Voronoi_volume_A3": 14.6, "Bader_charge_e": 1.55}, "top_over_its_two_ends_eV": {"r²SCAN": [0.23, 0.7]}, "top_over_the_lowest_form_eV": {"r²SCAN": 1.16}}], "lowest_route_along_[1-10]": {"hops_in_a_repeat": 8, "repeat_A": {"[1-10]": 2.53, "[11-4]": 0.0}, "highest_hop": 3, "migration_barrier_eV": {"r²SCAN": 1.16, "PBEsol": 1.14, "RPBE": 0.98}}, "lowest_route_along_[11-4]": {"hops_in_a_repeat": 12, "repeat_A": {"[1-10]": 2.53, "[11-4]": 7.59}, "highest_hop": 4, "migration_barrier_eV": {"r²SCAN": 1.16, "PBEsol": 1.14, "RPBE": 0.98}}}], "result": {"in the perfect crystal": {"carried_in_r²SCAN_by": "Zr in place of Cu, with one Cu vacancy", "activation_energy_eV": {"r²SCAN": 1.56, "PBEsol": 1.67, "RPBE": 1.38}}, "along [1-10]": {"carried_in_r²SCAN_by": "Zr in place of Cu, with one Cu vacancy", "activation_energy_eV": {"r²SCAN": 0.92, "PBEsol": 0.99, "RPBE": 0.83}}, "along [11-4]": {"carried_in_r²SCAN_by": "Zr in place of Cu, with one Cu vacancy", "activation_energy_eV": {"r²SCAN": 1.89, "PBEsol": 1.88, "RPBE": 1.57}}, "segregation_energy_eV_negative_if_bound": {"r²SCAN": -0.95, "PBEsol": -0.94, "RPBE": -0.72}, "easiest_top_over_the_lowest_state_in_the_perfect_crystal_eV": {"r²SCAN": -0.03, "PBEsol": 0.05, "RPBE": 0.11}, "easiest_direction_less_the_perfect_crystal_eV": {"r²SCAN": -0.64, "PBEsol": -0.68, "RPBE": -0.55}, "agreement": "The methods agree on the sign. In r²SCAN, PBEsol and RPBE the activation energy is lower along the boundary. They span 0.13 eV, or 19% of the largest.", "with_the_segregation_energy_counted": {"about": "That difference plus the segregation energy is the change in the activation energy of the flux of Zr, while it's dilute and in equilibrium with the perfect crystal. A strongly bound one soon fills its sites, and then gains less.", "easiest_direction_less_the_perfect_crystal_eV": {"r²SCAN": -1.59, "PBEsol": -1.63, "RPBE": -1.27}, "agreement": "The methods agree on the sign. In r²SCAN, PBEsol and RPBE that flux has a lower activation energy along the boundary. They span 0.36 eV, or 22% of the largest."}, "log10_rates": {"about": "The common logarithm of (kT/h) exp(−E/kT), per second, with that activation energy as E. The prefactor is assumed, and entropies and correlation are left out, so it may be off by a few powers of ten.", "at_100_C": {"easiest direction": {"r²SCAN": 0.5, "PBEsol": -0.5, "RPBE": 1.7, "spread": 2.2}, "perfect crystal": {"r²SCAN": -8.2, "PBEsol": -9.7, "RPBE": -5.7, "spread": 4.0}}, "at_400_C": {"easiest direction": {"r²SCAN": 6.3, "PBEsol": 5.7, "RPBE": 6.9, "spread": 1.2}, "perfect crystal": {"r²SCAN": 1.5, "PBEsol": 0.6, "RPBE": 2.8, "spread": 2.2}}}}, "structures": {"of": "Zr in place of Cu, with one Cu vacancy, at the boundary, relaxed in r²SCAN", "cell_A": [[5.0567, 7.5851, 0.0], [-5.0567, 7.5851, 0.0], [0.0, 0.0, 24.3459]], "boundary_at_z_A": 12.17, "symbols": "Cu Cu Cu Cu Cu Cu Cu Cu Cu Cu Cu Cu Cu Cu Cu Cu Cu Cu Cu Cu Cu Cu Cu Cu Cu Cu Cu Cu Cu Cu Cu Cu Cu Cu Cu Cu Cu Cu Cu Cu Cu Cu Cu Cu Cu Cu Cu Cu Cu Cu Cu Cu Cu Cu Cu Cu Cu Cu Cu Cu Cu Cu Cu Cu Cu Cu Cu Cu Cu Cu Cu Cu Cu Cu Cu Cu Cu Cu Cu Cu Cu Cu Cu Cu Cu Cu Cu Cu Cu Cu Cu Cu Cu Cu Cu Cu Cu Cu Cu Cu Cu Cu Cu Cu Cu Cu Cu Cu Cu Cu Cu Cu Cu Cu Cu Cu Cu Cu Cu Cu Cu Cu Cu Cu Cu Cu Cu Cu Cu Cu Cu Cu Cu Cu Cu Cu Cu Cu Cu Cu Cu Cu Cu Cu Cu Cu Cu Cu Cu Cu Cu Cu Cu Cu Cu Cu Cu Cu Zr", "lowest_form_A": [[-2.53, 8.45, 0.55], [-1.26, 10.5, 1.05], [-2.53, 12.67, 1.56], [-1.26, 8.88, 22.79], [-2.53, 14.29, 23.3], [-1.26, 12.24, 23.8], [0.0, 0.87, 0.55], [1.26, 2.92, 1.05], [0.0, 5.09, 1.56], [1.26, 1.3, 22.79], [0.0, 6.71, 23.3], [1.26, 4.66, 23.8], [0.0, 8.45, 0.55], [1.26, 10.5, 1.05], [0.0, 12.67, 1.56], [1.26, 8.88, 22.79], [0.0, 14.29, 23.3], [1.26, 12.24, 23.8], [2.53, 8.45, 0.55], [3.79, 10.5, 1.05], [2.53, 12.67, 1.56], [3.79, 8.88, 22.79], [2.53, 14.29, 23.3], [3.79, 12.24, 23.8], [-1.26, 14.72, 2.21], [-2.53, 9.24, 2.87], [-1.26, 11.37, 3.39], [-2.52, 13.46, 3.99], [-1.26, 7.96, 4.64], [-2.52, 10.07, 5.2], [-1.26, 12.18, 5.78], [-2.52, 14.27, 6.4], [-1.27, 8.77, 7.01], [-2.52, 10.9, 7.57], [-1.26, 13.0, 8.18], [-2.52, 15.08, 8.79], [-1.28, 9.59, 9.36], [-2.51, 11.75, 9.95], [-1.25, 13.78, 10.66], [-1.25, 10.46, 11.64], [-2.52, 14.35, 12.73], [-1.24, 12.3, 13.17], [-2.51, 10.18, 13.79], [-1.24, 8.1, 14.43], [-2.52, 13.53, 15.02], [-1.24, 11.43, 15.57], [-2.52, 9.34, 16.19], [-1.25, 14.81, 16.78], [-2.52, 12.69, 17.36], [-1.25, 10.58, 17.95], [-2.52, 8.47, 18.57], [-1.26, 13.95, 19.15], [-2.52, 11.82, 19.73], [-1.26, 9.72, 20.35], [-2.52, 7.62, 20.96], [-1.26, 13.07, 21.48], [-2.53, 10.94, 22.13], [1.27, 7.13, 2.22], [0.0, 1.66, 2.86], [1.27, 3.78, 3.39], [0.0, 5.87, 3.99], [1.27, 0.37, 4.63], [0.01, 2.49, 5.2], [1.28, 4.6, 5.77], [0.01, 6.68, 6.4], [1.28, 1.18, 7.01], [0.02, 3.32, 7.54], [1.28, 5.41, 8.18], [0.01, 7.48, 8.79], [1.31, 2.01, 9.35], [0.04, 4.12, 9.92], [1.29, 6.2, 10.66], [-0.02, 0.83, 11.04], [1.28, 2.88, 11.64], [1.27, 4.72, 13.17], [0.01, 2.56, 13.74], [1.27, 0.51, 14.43], [0.0, 5.96, 15.01], [1.26, 3.85, 15.57], [-0.0, 1.76, 16.18], [1.27, 7.23, 16.78], [0.0, 5.1, 17.36], [1.27, 2.99, 17.95], [0.0, 0.89, 18.56], [1.27, 6.37, 19.15], [0.0, 4.23, 19.72], [1.27, 2.13, 20.36], [0.0, 0.04, 20.96], [1.27, 5.48, 21.48], [0.0, 3.36, 22.12], [1.27, 14.72, 2.22], [0.0, 9.24, 2.86], [1.27, 11.37, 3.39], [0.0, 13.46, 3.99], [1.27, 7.96, 4.62], [0.0, 10.08, 5.2], [1.27, 12.19, 5.77], [0.01, 14.26, 6.4], [1.27, 8.78, 6.97], [-0.0, 10.9, 7.54], [1.27, 12.98, 8.18], [0.02, 15.07, 8.78], [1.28, 9.65, 9.28], [-0.02, 11.71, 9.92], [1.24, 13.69, 10.66], [-0.01, 6.8, 12.74], [0.06, 8.41, 11.05], [0.04, 14.39, 12.73], [1.27, 10.47, 11.62], [0.02, 10.15, 13.74], [1.28, 8.09, 14.4], [0.02, 13.54, 15.0], [1.28, 11.45, 15.5], [0.02, 9.34, 16.18], [1.27, 14.8, 16.78], [0.01, 12.69, 17.36], [1.28, 10.58, 17.93], [0.01, 8.48, 18.56], [1.27, 13.94, 19.15], [0.01, 11.82, 19.72], [1.27, 9.72, 20.35], [0.0, 7.62, 20.96], [1.27, 13.07, 21.48], [0.0, 10.94, 22.12], [3.79, 14.72, 2.22], [2.53, 9.24, 2.86], [3.8, 11.37, 3.39], [2.53, 13.46, 3.99], [3.8, 7.96, 4.62], [2.53, 10.08, 5.19], [3.8, 12.19, 5.77], [2.54, 14.27, 6.42], [3.8, 8.78, 6.97], [2.54, 10.91, 7.53], [3.81, 12.99, 8.18], [2.54, 15.04, 8.92], [3.8, 9.65, 9.28], [2.54, 11.74, 9.93], [3.85, 13.7, 10.66], [2.55, 8.43, 11.08], [3.81, 10.47, 11.62], [1.31, 12.37, 13.08], [3.78, 12.37, 13.08], [2.54, 10.17, 13.72], [3.8, 8.09, 14.39], [2.54, 13.6, 14.89], [3.8, 11.45, 15.5], [2.54, 9.34, 16.15], [3.8, 14.8, 16.78], [2.54, 12.69, 17.31], [3.79, 10.58, 17.93], [2.53, 8.48, 18.56], [3.79, 13.94, 19.15], [2.53, 11.82, 19.71], [3.8, 9.72, 20.35], [2.53, 7.63, 20.96], [3.79, 13.07, 21.48], [2.53, 10.94, 22.12], [-2.51, 8.04, 11.98]], "top_of_the_easiest_route_A": [[-2.53, 8.45, 0.55], [-1.26, 10.5, 1.05], [-2.53, 12.67, 1.56], [-1.26, 8.88, 22.79], [-2.53, 14.29, 23.3], [-1.26, 12.24, 23.8], [0.0, 0.87, 0.55], [1.26, 2.92, 1.05], [0.0, 5.09, 1.56], [1.26, 1.3, 22.79], [0.0, 6.71, 23.3], [1.26, 4.66, 23.8], [0.0, 8.45, 0.55], [1.26, 10.5, 1.05], [0.0, 12.67, 1.56], [1.26, 8.88, 22.79], [0.0, 14.29, 23.3], [1.26, 12.24, 23.8], [2.53, 8.45, 0.55], [3.79, 10.5, 1.05], [2.53, 12.67, 1.56], [3.79, 8.88, 22.79], [2.53, 14.29, 23.3], [3.79, 12.24, 23.8], [-1.26, 14.73, 2.21], [-2.52, 9.26, 2.85], [-1.26, 11.39, 3.38], [-2.52, 13.48, 3.98], [-1.26, 7.99, 4.62], [-2.52, 10.11, 5.18], [-1.24, 12.23, 5.75], [-2.51, 14.31, 6.38], [-1.26, 8.81, 6.99], [-2.49, 10.98, 7.48], [-1.21, 13.08, 8.15], [-2.49, 15.12, 8.79], [-1.29, 9.64, 9.32], [-2.45, 11.84, 9.83], [-1.21, 13.86, 10.6], [-1.36, 10.4, 11.6], [-2.53, 14.25, 12.71], [-1.28, 12.19, 13.2], [-2.55, 10.09, 13.74], [-1.26, 8.04, 14.35], [-2.47, 13.54, 15.1], [-1.26, 11.36, 15.56], [-2.52, 9.26, 16.16], [-1.24, 14.77, 16.81], [-2.51, 12.64, 17.4], [-1.26, 10.52, 17.94], [-2.53, 8.43, 18.58], [-1.25, 13.92, 19.16], [-2.52, 11.78, 19.74], [-1.26, 9.69, 20.36], [-2.52, 7.6, 20.97], [-1.26, 13.05, 21.49], [-2.53, 10.93, 22.14], [1.27, 7.14, 2.21], [0.01, 1.67, 2.85], [1.27, 3.8, 3.38], [0.0, 5.9, 3.98], [1.27, 0.4, 4.62], [0.01, 2.52, 5.18], [1.27, 4.64, 5.74], [0.0, 6.72, 6.38], [1.27, 1.25, 6.99], [-0.02, 3.4, 7.49], [1.28, 5.48, 8.13], [-0.0, 7.54, 8.79], [1.28, 2.24, 9.23], [-0.03, 4.26, 9.83], [1.29, 6.26, 10.6], [1.29, 3.54, 11.63], [0.03, 6.67, 12.71], [1.28, 4.74, 13.52], [0.05, 2.51, 13.74], [1.28, 0.4, 14.36], [-0.03, 5.95, 15.1], [1.27, 3.77, 15.69], [0.02, 1.67, 16.16], [1.27, 7.19, 16.81], [0.0, 5.06, 17.4], [1.27, 2.93, 17.99], [0.01, 0.85, 18.58], [1.27, 6.34, 19.17], [0.0, 4.2, 19.74], [1.27, 2.1, 20.38], [0.0, 0.02, 20.96], [1.27, 5.47, 21.49], [0.0, 3.35, 22.14], [1.27, 14.73, 2.22], [0.01, 9.26, 2.86], [1.27, 11.39, 3.39], [0.01, 13.49, 3.98], [1.27, 7.98, 4.61], [0.01, 10.11, 5.2], [1.27, 12.22, 5.79], [0.02, 14.32, 6.4], [1.27, 8.81, 6.98], [0.01, 10.94, 7.56], [1.28, 13.04, 8.21], [0.06, 15.16, 8.89], [1.28, 9.63, 9.32], [0.0, 11.71, 9.94], [1.29, 13.64, 10.67], [-0.03, 8.42, 11.13], [1.29, 10.44, 11.62], [-0.04, 14.24, 12.7], [1.28, 12.23, 13.19], [0.0, 10.07, 13.7], [1.28, 8.02, 14.38], [0.02, 13.47, 15.02], [1.28, 11.34, 15.53], [0.0, 9.26, 16.15], [1.27, 14.75, 16.79], [0.01, 12.63, 17.36], [1.27, 10.52, 17.93], [0.0, 8.44, 18.58], [1.27, 13.91, 19.16], [0.01, 11.78, 19.72], [1.27, 9.7, 20.36], [0.0, 7.6, 20.97], [1.27, 13.05, 21.49], [0.0, 10.93, 22.13], [3.79, 14.72, 2.21], [2.53, 9.26, 2.86], [3.8, 11.39, 3.38], [2.53, 13.48, 3.98], [3.8, 7.99, 4.62], [2.54, 10.11, 5.2], [3.78, 12.23, 5.75], [2.53, 14.32, 6.41], [3.81, 8.81, 6.99], [2.54, 10.94, 7.56], [3.77, 13.08, 8.15], [2.5, 15.16, 8.89], [3.85, 9.64, 9.32], [2.57, 11.71, 9.94], [3.78, 13.86, 10.6], [2.62, 8.42, 11.14], [3.93, 10.41, 11.6], [2.6, 14.24, 12.7], [3.84, 12.19, 13.21], [2.56, 10.07, 13.7], [3.82, 8.04, 14.35], [2.54, 13.48, 15.02], [3.81, 11.36, 15.56], [2.54, 9.26, 16.15], [3.78, 14.77, 16.8], [2.53, 12.63, 17.36], [3.8, 10.52, 17.94], [2.54, 8.44, 18.58], [3.79, 13.92, 19.16], [2.53, 11.78, 19.72], [3.8, 9.7, 20.36], [2.53, 7.6, 20.97], [3.79, 13.05, 21.49], [2.53, 10.93, 22.13], [-3.78, 8.6, 11.51]]}, "notes_on_the_results": {"doubts": ["For Zr in place of Cu, with one Cu vacancy, at the boundary: its highest hop along [11-4] moves 4 atoms at once, by 7.1 Å in all, in a cell only 9.1 Å wide, so its barrier may depend on that width.", "For Zr as an interstitial, or on a site beside an interstitial Cu atom, at the boundary: in this narrow cell it can travel through its periodic image, by a closed row of displaced atoms or by leaving a part of itself behind, which is no lone defect's route. Such forms, and the hops whose proposed paths do so, were set aside. ", "For Zr as an interstitial, or on a site beside an interstitial Cu atom, at the boundary: its highest hop along [1-10] moves 6 atoms at once, by 8.0 Å in all, in a cell only 9.1 Å wide, so its barrier may depend on that width.", "For Zr as an interstitial, or on a site beside an interstitial Cu atom, at the boundary: its highest hop along [11-4] moves 5 atoms at once, by 7.5 Å in all, in a cell only 9.1 Å wide, so its barrier may depend on that width."]}, "run_times": ["search for forms and paths on the learned potential PET-MAD, 26 runs (107 to 161 atoms): 2 to 4,413 s each on 8 vCPUs (AMD EPYC, Intel Xeon).", "search for forms and paths on the learned potential PET-MAD, 3 runs (159 to 161 atoms): 2,264 to 5,699 s each on 16 vCPUs (AMD EPYC, Intel Xeon).", "force constants on the learned potential PET-MAD, from which DFT's optimiser starts, 23 runs (159 to 161 atoms): 43 to 246 s each on 8 vCPUs (AMD EPYC, Intel Xeon).", "r²SCAN relaxations of forms, paths and saddles in the DFT code, 28 runs (159 to 161 atoms): 11 to 206 s each on one H100.", "r²SCAN single point, with a search for lower electronic states, in the DFT code, 19 runs (108 to 161 atoms): 33 to 77 s each on one H100.", "PBEsol stresses of the perfect crystal, for its lattice, in the DFT code (1 atoms): 4 s on 16 vCPUs (AMD EPYC).", "PBEsol single point, with a search for lower electronic states, in the DFT code, 10 runs (159 to 161 atoms): 27 to 35 s each on one H100.", "RPBE stresses of the perfect crystal, for its lattice, in the DFT code (1 atoms): 5 s on 16 vCPUs (AMD EPYC).", "RPBE single point, with a search for lower electronic states, in the DFT code, 10 runs (159 to 161 atoms): 29 to 42 s each on one H100.", "r²SCAN single point, with a search for lower electronic states, in the DFT code, 6 runs (107 to 160 atoms): 371 to 861 s each on 16 vCPUs (AMD EPYC, AMD EPYC 9755, Intel Xeon 6975P-C).", "PBEsol single point, with a search for lower electronic states, in the DFT code (160 atoms): 460 s on 16 vCPUs (AMD EPYC).", "RPBE single point, with a search for lower electronic states, in the DFT code (160 atoms): 468 s on 16 vCPUs (AMD EPYC).", "r²SCAN relaxations of forms, paths and saddles in the DFT code, 5 runs (107 to 108 atoms): 172 to 325 s each on 8 vCPUs (AMD EPYC 9755, Intel Xeon 6975P-C).", "PBEsol single point, with a search for lower electronic states, in the DFT code, 4 runs (107 to 108 atoms): 311 to 636 s each on 8 vCPUs (AMD EPYC, AMD EPYC 9755).", "RPBE single point, with a search for lower electronic states, in the DFT code, 4 runs (107 to 108 atoms): 339 to 738 s each on 8 vCPUs (AMD EPYC, AMD EPYC 9755)."]}